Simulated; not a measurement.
{"formula": "SrNiIn4", "space_group": "Cmcm", "property": "phonon-limited electrical resistivity", "method": {"name": "Harmonic phonons and their coupling to the electrons by linear response in r²SCAN, without spin–orbit coupling, and then the Boltzmann equation, whose result our own script scales to the converged plasma energy", "program": "dft", "known_error": "In our tests it gave 0.35 to 1.6 times the measured resistivities of 37 compounds, and typically 0.85 times."}, "notes": ["The mesh of phonons stands for a supercell 13 Å wide. The electrons' smearing of 0.4 eV, with which the phonons were calculated, can hide a weak charge-density wave. For the sums over the Fermi surface, the phonons and their coupling were interpolated onto a much denser mesh.", "The resistivity that is given without an axis is the inverse of the conductivity's mean over directions, the mean free path is a mean too, and the plasma energy a root mean square.", "The mean free path isn't scaled to the converged plasma energy, and its convergence with the mesh for the Fermi surface wasn't checked. With an eighth of the points on the mesh for the Fermi surface, the resistivity comes out within 1%, and the wire's differs by under 1%. The full mesh's density of states is within 3% of the converged one. The phonons' own mesh wasn't refined. At q = (0, 0, 0.5), q = (0, 1, 0), q = (0.5, 0.5, 0) and q = (0.5, 0.5, 0.5) in the reciprocal axes of the cell that is given, where a distortion would double the primitive cell, the phonons are merely interpolated, so an instability there could be missed.", "In our tests on 20 superconductors, λ in r²SCAN was typically 1.5 times the value inferred from experiment."], "structure": {"cell": {"a": 4.488, "b": 17.168, "c": 7.316}, "sites": [["Sr", "4c", 0, 0.3797, 0.25], ["Ni", "4c", 0, 0.7256, 0.25], ["In", "4a", 0, 0, 0], ["In", "4c", 0, 0.5769, 0.25], ["In", "8f", 0, 0.1906, 0.0502]], "relaxed_in": "r²SCAN", "starting_structure": "a calculated one from the Materials Project"}, "values": {"resistivity_300K_microohm_cm": 17, "resistivity_by_axis_300K_microohm_cm": {"a": 11, "b": 27, "c": 20}, "resistivity_rise_300K_percent_per_K": 0.34, "resistivity_77K_microohm_cm": 3.5, "resistivity_of_8nm_wire_along_best_of_three_axes_300K_microohm_cm": 24, "current_weighted_mean_free_path_300K_nm": 10, "drude_lifetime_300K_fs": 12, "electronic_thermal_conductivity_by_wiedemann_franz_300K_W_per_m_K": 43, "plasma_energy_eV": 4.9, "plasma_energy_by_axis_eV": {"a": 6.0, "b": 4.0, "c": 4.7}, "root_mean_square_fermi_speed_1e6_m_per_s": 0.77, "states_of_both_spins_at_fermi_level_per_eV_per_atom": 0.37, "electron_phonon_coupling_lambda": 0.35, "transport_electron_phonon_coupling": 0.35, "phonon_energy_below_which_half_of_the_transport_coupling_lies_meV": 9.8, "phonon_energy_below_which_half_of_the_resistivity_at_77K_lies_meV": 9.2}, "ground_state": {"method": "r²SCAN", "program": "dft", "energy_above_hull_meV_per_atom": 16, "magnetic_order": "none"}, "notes_on_the_results": {"notes": ["In μΩ cm, the resistivity is 1207 times the transport coupling, λ_tr, over the square of the plasma energy in eV, times 0.98 for how fully 300 K excites the phonons, and times 0.99 for the rest: the current favours the states that scatter least, and the bands change within kT of the Fermi level. The rise with temperature and the value at 77 K are by Ziman's formula, which at 77 K lay 10 to 80% above the full Boltzmann equation in our tests.", "The wire is a square one along a, the best of three directions at right angles, whose walls scatter every electron diffusely. Wires in other directions may differ: in our two tests on cubic metals, they gave up to 7% more in NiAl, and about twice as much in ReO₃."]}, "run_times": {"this_property": ["r²SCAN single point, 2 runs (12 atoms): 36 s (40 k-points) and 69 s (360 k-points) on 4 vCPUs.", "r²SCAN relaxation (12 atoms, 160 k-points, 4 steps): 47 s on 4 vCPUs (Intel Xeon Platinum 8375C).", "r²SCAN DFPT electron–phonon coupling with its ground state, Boltzmann resistivity and Eliashberg equations (12 atoms, 162 k-points, 6-point q-mesh, 3,072-point fine k- and q-mesh): 1.8 h on 60 vCPUs (Intel Xeon).", "Together these used 108 vCPU-hours."]}}